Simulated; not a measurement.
{"formula": "K2NbBr2Cl4", "space_group": "C2/m", "property": "effective masses", "method": {"name": "r²SCAN+rVV10 without spin–orbit coupling or phonons, as the bare bands' conductivity masses, averaged over each edge's carriers at 300 K", "program": "The DFT code and BoltzTraP2 26.3.1", "known_error": "We have no test on magnets, whose masses depend strongly on the functional."}, "notes": ["A carrier's mass is the harmonic mean over directions.", "The distance to the next band is the least at one k-point, among the states within 0.1 eV of the edge.", "A density-of-states mass is that of one band with both spins which would hold as many carriers.", "The moments are held in their order, which a real crystal may have lost at 300 K. Another order, even of nearly the same energy, can halve or double a heavy mass.", "Coordinates of k are in the reciprocal axes of the conventional cell.", "The remaining notes are on the crystal's structure and ground state.", "Without a U, the gap in r²SCAN+rVV10 of a compound with moments on an open d shell can be several times too narrow.", "r²SCAN+rVV10 can choose the wrong magnetic order, or give one to a crystal that really has none."], "caution": "Some of these results are doubtful; see the notes after them.", "structure": {"cell": {"a": 12.545, "b": 6.897, "c": 7.064, "beta": 124.23}, "sites": [["K", "4i", 0.2487, 0, 0.7729], ["Nb", "2a", 0, 0, 0], ["Br", "4i", 0.2477, 0, 0.3032], ["Cl", "8j", 0.0268, 0.2437, 0.7857]], "relaxed_in": "r²SCAN+rVV10", "starting_structure": "a calculated one from the Alexandria database"}, "values": {"electron_mass_mₑ": 2.4, "electron_masses_by_direction_mₑ": {"at 7° from a": 1.8, "along b": 2.2, "at 7° from the normal to the ab plane": 4.1}, "electron_density_of_states_mass_mₑ": 1.5, "effective_density_of_conduction_states_at_300_K_per_cm3": 4.7e+19, "conduction_bottom_at": "Γ", "distance_to_the_next_conduction_band_of_its_spin_eV": 0.04, "distance_to_the_conduction_bottom_of_the_other_spin_eV": 0.45, "hole_mass_mₑ": 1.8, "hole_masses_by_direction_mₑ": {"at 14° from the normal to the bc plane": 1.4, "along b": 2.0, "at 14° from c": 2.6}, "hole_density_of_states_mass_mₑ": 1.1, "effective_density_of_valence_states_at_300_K_per_cm3": 3.1e+19, "valence_top_at": "zone-boundary point k = (1, 0, 0)", "distance_to_the_next_valence_band_of_its_spin_eV": 2.48, "distance_to_the_valence_top_of_the_other_spin_eV": 2.28}, "ground_state": {"method": "r²SCAN+rVV10", "program": "dft", "energy_above_hull_meV_per_atom": 3, "magnetic_order": "ferromagnetic", "kind_of_order_is_decided_in_this_method": false}, "notes_on_the_results": {"notes": ["The gap of these bands, 0.13 eV, is well under HSE06's, 1.24, so their edges may be other states than the real ones, or have other shapes.", "The remaining notes are on the crystal's structure and ground state.", "The magnetic order is undecided, since the lowest states are too close to rank with confidence.", "The gap depends on the order: in r²SCAN+rVV10 and on the same k-points, another state, with opposed spins and no net moment, has a gap that is 0.29 eV wider."]}, "run_times": {"this_property": ["r²SCAN+rVV10 single point with band energies, 5 runs (9 atoms, 144 k-points, spin-polarised): from 7 s (bands at 58 k-points) to 30 s (bands at 320 k-points) on 16 vCPUs, summing to 69 s.", "BoltzTraP2, band interpolation and Boltzmann transport (9 atoms, 4 bands, 573 irreducible k-points): 5 s on 4 vCPUs (AMD EPYC).", "Together these used 19 vCPU-minutes."]}}